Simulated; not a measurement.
{"formula": "LaInGeS4", "space_group": "P2_1", "property": "point defect", "of": {"defect": "Ge vacancy"}, "method": {"name": "HSE06 supercell at one k-point, with the atoms held where r²SCAN+rVV10 left them after a search in PBEsol, and corrected for its size", "program": "VASP 6.6.1, with our DFT code for the band gap and the permittivities, and pydefect 0.10.1 for the correction"}, "notes": ["Charges from +4 to −4 were calculated, in a supercell of 56 atoms whose images lie 11.3 Å apart. There, at one mean-value k-point, away from Γ, VASP relaxed 49 defect structures with PBEsol, and then, with r²SCAN+rVV10, the best at each charge that the defect held. A relaxation stops, often at its first step in the second functional, once it is predicted to gain under 4 meV more in the first or 8 meV in the second, and that gain is counted. One that runs out of steps may have up to 50 meV left. The size correction (after Kumagai and Oba) uses a static permittivity of 15.1 to 19.4 by axis.", "The remaining notes are on the crystal's structure and ground state.", "The gap in r²SCAN+rVV10 is typically 20 to 30% too narrow, by our tests."], "caution": "Some of these results are doubtful; see the notes after them.", "values": {"host_band_gap_eV": 2.17, "stable_charges": null, "transition_levels": [{"charges": "+4/+2", "above_valence_band_eV": 0.26, "below_conduction_band_eV": 1.91}, {"charges": "+2/-1", "above_valence_band_eV": null, "below_conduction_band_eV": null}, {"charges": "-1/-2", "above_valence_band_eV": 0.5, "below_conduction_band_eV": 1.67}]}, "structure": {"cell": {"a": 6.658, "b": 6.712, "c": 8.517, "beta": 107.42}, "sites": [["La", "2a", 0.2355, 0, 0.0554], ["In", "2a", 0.2801, 0.0933, 0.5676], ["Ge", "2a", 0.2111, 0.5316, 0.8064], ["S", "2a", 0.0244, 0.2744, 0.2364], ["S", "2a", 0.0147, 0.2599, 0.7778], ["S", "2a", 0.4046, 0.5675, 0.0688], ["S", "2a", 0.4103, 0.5181, 0.6423]], "relaxed_in": "r²SCAN+rVV10", "starting_structure": "a calculated one from the Open Quantum Materials Database"}, "ground_state": {"method": "r²SCAN+rVV10", "program": "our DFT code", "energy_above_hull_meV_per_atom": 126, "magnetic_order": "none"}, "notes_on_the_results": {"notes": ["VASP then ran HSE06 on eight of the defect's structures and on the perfect cell, with the atoms held. Those are the states that were stable in r²SCAN or might become so, and the hybrid hasn't tested any other charge. The valence-band top is the perfect cell's highest level, moved by r²SCAN's step from its k-point to the true top, and the gap of 2.2 eV is HSE06's by our DFT code.", "The study in r²SCAN has these doubts. The closed shell at a charge of 0 came out unstable beside a stable open one, from whose structure it wasn't started. So a lower form or spin of it may have been missed, and its energy and levels aren't settled. The hybrid ran only on its structures, so a level beside a charge of 0 isn't settled here either.", "A hybrid can put a charge's structures and spins in another order than r²SCAN+rVV10 does, and tends to favour bonds between anions. So any other one that r²SCAN+rVV10 had relaxed was to be repeated too, if by r²SCAN+rVV10's differences of energy it would come within 0.2 eV of being stable in HSE06, within 0.5 eV at a charge that HSE06 hadn't yet run, or within 0.8 eV where it has more such bonds than r²SCAN+rVV10's choice. None came so near.", "As the Fermi level rises through the gap, the defect's charge seems to go from +4 to +2, then −1, then −2. (+4/+2) lies 0.26 eV above the valence-band top and 1.91 eV below the conduction-band bottom. It takes more than one electron at once (negative U), and there the charge +3 lies 0.26 eV higher. (+2/−1) isn't settled, and came out 0.34 eV above the valence-band top and 1.83 eV below the conduction-band bottom. It takes more than one electron at once, but there the charge +1 lies 0.00 eV higher and 0 lies 0.01 eV higher, so near that a negative U isn't shown. (−1/−2) lies 0.50 eV above the valence-band top and 1.67 eV below the conduction-band bottom.", "At a charge of −2, one In atom nearby moves 3.4 Å, into the empty site, and then has 4 S at 2.37 to 2.53 Å. At a charge of −1, with one unpaired electron and 48% of the atoms' spin on one In, one In atom nearby moves 3.5 Å, into the empty site, and then has 4 S at 2.37 to 2.62 Å. At a charge of +2, one S atom nearby moves 1.7 Å, into the empty site, and then has 2 S at 2.08 Å. At a charge of +4, one In atom nearby moves 2.9 Å, and then has 4 S at 2.38 to 2.60 Å, and 3 atoms have between them formed 2 S–S bonds of 2.07 to 2.10 Å.", "Where this defect's charge is +4, an atom has left its site, or a carrier lies some way off, so the defect has no clear centre. The size correction's point charge is then put at whichever of several places, among the defect's parts, makes the correction largest. One point charge describes so extended a defect only roughly, so that energy and its levels are less sure.", "At a charge of −2 or above, the vacancy's holes can bond the anions around it in many ways. So further starting structures brought those anions together, or moved one towards the empty site. The most promising new structures, if any, were also relaxed in r²SCAN+rVV10, and count where it finds them clearly lower. A still lower one isn't ruled out. Much of the conduction-band bottom lies on La, whose 4f levels r²SCAN+rVV10 misplaces, so the defect's levels are less sure than usual. That near the valence-band top, and at so high a charge, (+4/+2) may not lie in the gap at all, given the error of the correction for the cell's size.", "At a charge of −2 and −1 it has in effect become In on Ge's site beside a vacancy of In. No barrier to that change was calculated, so a plain vacancy may persist, with other levels. Only the nearest neighbours are listed, so longer bonds may be left out.", "In the study in r²SCAN, the last hole at a charge of +4 is bound hardly more deeply, if at all, than one that traps itself in the perfect crystal, which gains perhaps 0.22 eV with its self-interaction avoided. So it may belong or pass to the host, and that charge may not be stable.", "The remaining notes are on the crystal's structure and ground state.", "The crystal's relaxation moved far from the starting structure."], "on_the_method": {"known_error": "This sort of defect wasn't checked systematically, but donors' levels deeper than 0.1 eV were 0.3 eV from measured ones on average, and anion vacancies' 0.5 eV."}}, "run_times": {"this_property": ["Our DFT code, r²SCAN single point (14 atoms, 24 k-points): 12 s on 4 vCPUs (AMD EPYC).", "Our DFT code, r²SCAN single point (14 atoms, 120 k-points): 12 s on 16 vCPUs (AMD EPYC).", "Our DFT code, r²SCAN single point with band energies, 2 runs (14 atoms, 24 k-points): 17 s (bands at 74 k-points) and 19 s (bands at 85 k-points) on 16 vCPUs (AMD EPYC).", "Our DFT code, r²SCAN single point with band energies (14 atoms, 60 k-points, bands at 4 k-points): 20 s on 4 vCPUs (AMD EPYC).", "Our DFT code, HSE06 single point with band energies (14 atoms, 24 k-points, bands at 4 k-points): 2.7 min on 16 vCPUs (AMD EPYC).", "Our DFT code, r²SCAN DFPT Γ-point phonons, permittivity and Born charges with their ground state (14 atoms, 48 k-points, further k-points of its own for the field's response): 83 s on 16 vCPUs (AMD EPYC).", "pydefect, finite-size charge corrections, 57 runs: 2 to 3 s each on 4 vCPUs, summing to 2.2 min.", "Its runs, timed or not, include those on the perfect crystal, and the semilocal search for the defect's structures."]}}